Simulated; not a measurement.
{"fragment": "Ru(PhEt)(chd)", "formula": "RuC14H18", "covered_by": "PhEt*, 2 in the cell, or 1.2 a nm²", "abbreviations": {"PhEt": "ethylbenzene, C8H10", "chd": "1,3-cyclohexadiene, C6H8"}, "face": "Ru(10-15)", "about": "Part of a network of reactions for the thermal atomic layer deposition of Ru on itself. The slab was cut from the crystal at rev-vdW-DF2's lattice (a = 2.711, c = 4.276 Å), and is 7.2 Å thick, with its lowest 50% of atoms held. It has narrow (0001) terraces, between steps of both close-packed sorts. In rev-vdW-DF2's tests of this slab with Cl, CO and an adatom, a finer k-mesh than the energies' moved an energy of adsorption by up to 0.01 eV (0.6%), a wider cell (where the site was the same) by 0.01 eV (0.6%), and more held layers by 0.13 eV (7.0%), where the percentages are of those energies' mean size.", "method": "Plane-wave PAW DFT in our DFT code. rev-vdW-DF2 made the structures and vibrations, from starts that learned potentials proposed, and r²SCAN+rVV10, optB88-vdW and RPBE are single points on those structures. optB88-vdW is close kin to rev-vdW-DF2, so their agreement shows little. RPBE has no dispersion, so it binds large fragments too weakly, to the slab and to each other. A star marks what is adsorbed. Energies are electronic, with no zero-point energy unless they say so. PET-MAD ran with D3 dispersion. The slab is Ru100, with its lowest 50 atoms held, in a cell of 1.69 nm² by 25 Å, with a dipole correction. Its k-mesh is 2×2 shifted for structures and 2×2 shifted for energies, which are extrapolated from a Gaussian smearing of 0.2 eV. Each energy had a search for lower electronic states. rev-vdW-DF2's also tested for a magnet, and the other methods have spin only where it found one. In a bond or a structure the slab's atoms are marked (s) and the layer's (l), and z is from the slab's highest atom under the layer alone. Atoms count as bonded within 1.22 times the sum of their covalent radii plus 0.1 Å, and hollows of different stacking aren't told apart. Wavenumbers are with the slab held still, so by the reduced mass the stretch of a bond to one of its atoms is too low, by up to about half where that atom is much the lighter. The layer is held still too, so the stretch of a heavy atom's bond to one of its light atoms can be several times too low. The layer's copies are spectators, and whatever the equation names is added to them. Every structure has that same count, which stay whole on the slab but are arranged anew, and its energy is taken against the layer alone, as its own search arranged it, which needn't be the lowest way. What is added can squeeze the spectators into the rest of a small cell, which can cost more than on a wide face at this coverage. Only a metal atom that is added, bare or in a complex, may bond to spectators, and not if one of its ligands is their like. Any other bond to one counts as another species, and so as another step. Whether such a layer would form, or last at a process's temperature, isn't tested here.", "the_layer_alone_in_rev-vdW-DF2": {"copies_by_their_bonds": {"C to 1 Ru (×5)": 2}}, "known_errors": ["Against 9 binding energies of H, O and small molecules on Ru, Rh and Ir, derived from measurements, the mean absolute error was 0.33 eV (29% of the mean size) in rev-vdW-DF2, 0.49 (43%) in r²SCAN+rVV10, 0.33 (29%) in optB88-vdW and 0.29 (25%) in RPBE. In rev-vdW-DF2, all of them were too strong. RPBE's error is mostly that of NH₃ and two alkanes, which it binds too weakly or not at all. In rev-vdW-DF2, 7 differences between them of over 0.2 eV (0.61 on average) were 25% off, and 100% had the right sign. So rev-vdW-DF2 missed our pass mark (0.2 eV and 25%, with differences under 50% off and 85% right in sign). Trends between faces are barely tested. No measured case had a halogen, a precursor or a large ligand, or was on Mo or a compound.", "In all 26 whole reactions that were checked against tabulated enthalpies (of metal halides, carbonyls and RuO₄), all four methods put the way from the gaseous precursor to the film too far uphill, by a mean 1.6 to 1.9 eV a molecule (47% to 57% of the mean size). Their spread doesn't show this error, and how it's shared among the steps is unknown.", "That check is of clean faces. Among spectators only two values were checked, water's binding among O on Ru and CO's barrier to burning among O on Rh (with 0.44 of a layer, against the measured 0.5), and the mean absolute error was 0.18 eV (20% of the mean size) in rev-vdW-DF2, 0.33 (37%) in r²SCAN+rVV10, 0.18 (21%) in optB88-vdW and 0.27 (30%) in RPBE. These are too few for a pass.", "A lower arrangement may exist. A fragment that is no step's reactant has seldom had such a start.", "Of 161 random states and tops on covered faces, a search twice as long from another seed found one lower by over 0.1 eV for 29 (18%), by 1.12 eV at most, and only a higher one for 25. It found one for 1 of the 2 that had none.", "In 14 random cases with no spin in the narrower cells, VASP's r²SCAN+rVV10 gave the saddles' heights over their two ends within 0.008 eV of this program's on average (1.0% of their mean size), and 0.04 eV at worst."], "search": "The learned potential PET-MAD relaxed 56 starts, and then 32 changes to the lowest. The starts brought the free molecule down onto the layer or into a hole in it, or took its poses from the clean face, so a lower form may lie behind a barrier. One more had DFT's state on the clean face, held while the spectators settled. Some were set aside, as it broke up (5 starts). Another learned potential relaxed the lowest again. DFT relaxed 5 of the proposed structures. The given state is from one that was taken from the path of a step.", "reaction": "Ru(PhEt)(chd)(g) → Ru(PhEt)(chd)*", "its_energy_eV": {"covered": {"rev-vdW-DF2": -5.32, "r²SCAN+rVV10": -5.85, "optB88-vdW": -5.21, "RPBE": -1.57, "range": "4.28 eV, 95% of their mean size (0.64 eV without RPBE)", "signs": "agree"}, "clean": {"rev-vdW-DF2": -5.54, "r²SCAN+rVV10": -6.22, "optB88-vdW": -5.38, "RPBE": -2.42}}, "rise_from_the_clean_face_eV": {"rev-vdW-DF2": 0.22, "r²SCAN+rVV10": 0.36, "optB88-vdW": 0.17, "RPBE": 0.85, "range": "0.68 eV, 170% of their mean size (0.19 eV without RPBE)", "signs": "agree"}, "entrance": "PET-MAD pressed the molecule through the layer onto the slab and lifted it off in several ways, and DFT relaxed only the highest point of the lowest one or two, with the height of its centre held and springs that keep its bonds from stretching far, which can raise it. A point whose layer then moved by over 0.8 Å is passed over, so the easiest way in may be lower. It lay 4.9 Å from the slab, and at -0.33 eV against the free molecule in rev-vdW-DF2. So no clear barrier over the gas was seen, but the potential may hide one further in. The layer moved by up to 0.5 Å in that relaxation, so a point further in may lie higher.", "in_rev-vdW-DF2": {"bonded": "Ru to 5 Ru; C to 1 Ru (×9)", "bonded_on_the_clean_face": "Ru to 5 Ru; C to 1 Ru (×8); C to 2 Ru", "bonds_to_the_slab_Å": {"Ru1–Ru(s)": [2.5, 2.57, 2.64, 2.64, 2.66], "C9–Ru(s)": [2.17], "C10–Ru(s)": [2.28], "C12–Ru(s)": [2.2], "C14–Ru(s)": [2.25], "C16–Ru(s)": [2.16], "C18–Ru(s)": [2.28], "C20–Ru(s)": [2.3], "C22–Ru(s)": [2.27], "C32–Ru(s)": [2.18]}, "own_bonds_Å": {"C2–C6": 1.53, "C6–C9": 1.51, "C9–C10": 1.43, "C10–C12": 1.46, "C12–C14": 1.42, "Ru1–C16": 2.54, "C14–C16": 1.48, "Ru1–H17": 1.95, "C16–H17": 1.14, "C9–C18": 1.43, "C16–C18": 1.48, "C20–C22": 1.43, "Ru1–C24": 2.16, "C22–C24": 1.47, "C24–C26": 1.53, "C26–C29": 1.54, "C20–C32": 1.46, "C29–C32": 1.53}, "bader_charge_e": -0.88, "bader_charges_e": {"Ru1": 0.17, "C2": 0.02, "C6": 0.05, "C9": -0.08, "C10": -0.1, "C12": -0.12, "C14": -0.1, "C16": -0.15, "C18": -0.13, "C20": -0.12, "C22": -0.12, "C24": -0.15, "C26": 0.04, "C29": 0.03, "C32": -0.15}, "work_function_eV": {"the_layer_alone": 3.91, "with_it": 3.53}, "wavenumbers_cm-1": "65 78 88 95 106 127 133 143 150 164 185 205 238 259 262 285 311 313 332 377 397 406 417 490 509 512 517 545 553 589 705 707 724 754 763 773 795 807 828 835 868 877 880 886 898 926 938 954 974 1022 1031 1039 1046 1055 1070 1095 1113 1135 1154 1167 1194 1212 1239 1251 1270 1280 1290 1300 1311 1339 1355 1360 1364 1391 1405 1423 1427 1429 1434 1438 1446 2456 2664 2865 2885 2886 2903 2920 2938 2940 2960 2972 2989 3005 3011 3047 3063 3087 3100", "to_the_nearest_spectators_Å": ["H30–H(l) 1.79", "H33–H(l) 2.17"], "structure_Å": "Ru1 0.00 0.00 0.64; C2 -3.76 -5.94 3.02; H3 -3.44 -6.93 3.39; H4 -4.46 -5.53 3.75; H5 -4.29 -6.09 2.06; C6 -2.55 -5.02 2.82; H7 -2.04 -4.86 3.79; H8 -1.78 -5.53 2.19; C9 -2.85 -3.68 2.21; C10 -4.16 -3.11 2.13; H11 -5.01 -3.73 2.41; C12 -4.34 -1.66 2.16; H13 -5.23 -1.26 2.67; C14 -3.24 -0.81 1.89; H15 -3.23 0.22 2.26; C16 -1.93 -1.39 1.52; H17 -1.08 -0.83 2.04; C18 -1.79 -2.85 1.71; H19 -0.76 -3.24 1.77; C20 1.53 3.14 1.93; H21 2.45 3.73 1.96; C22 1.65 1.73 2.10; H23 2.66 1.33 2.23; C24 0.52 0.90 2.54; H25 0.84 0.05 3.16; C26 -0.57 1.74 3.21; H27 -0.20 2.06 4.20; H28 -1.48 1.14 3.40; C29 -0.94 2.99 2.39; H30 -1.42 2.63 1.46; H31 -1.68 3.60 2.92; C32 0.26 3.85 2.00; H33 0.33 4.82 2.52; Ru(s) -0.71 1.07 -1.50; Ru(s) 0.63 -1.41 -1.50; Ru(s) -1.98 -1.21 -0.63; Ru(s) 1.30 2.09 -0.11; Ru(s) 2.53 -0.26 -0.15; Ru(s) -3.24 -3.51 0.08; Ru(s) -4.54 -1.03 0.07; Ru(s) 0.13 4.48 -0.08; H(l) -3.20 2.44 1.64; H(l) 0.41 6.95 2.12"}, "doubts": ["Some of these results are doubtful; see the notes after them."], "notes_on_the_results": {"doubts": ["Ru(PhEt)(chd)* has a ring that lies on the surface, and holds its Ru by only one carbon, so it's well on the way to splitting.", "Ru(PhEt)(chd)* on the clean face is 0.23 eV higher in rev-vdW-DF2 in the lowest pose found with no bond past the usual limit.", "Ru(PhEt)(chd)* on the clean face has a ring that lies on the slab, and holds its Ru by only one carbon, so it's well on the way to splitting.", "In rev-vdW-DF2 1 of 3 starts of Ru(PhEt)(chd)* on the clean face didn't stay as they were. The lowest of those became Ru(PhEt)* + chd*, 0.43 eV above the given state, which may be short-lived."]}, "run_times": ["a search for a fragment's layers with the learned potential PET-MAD (190 atoms): 4,506 s on 16 vCPUs (AMD EPYC).", "anneals by molecular dynamics, and relaxations with a learned potential, and not DFT (136 atoms): 120 s on one shared H100.", "relaxations with a learned potential, and not DFT, 2 runs (136 to 169 atoms): 1 to 3 s each on one shared H100.", "rev-vdW-DF2 relaxation of a slab in our DFT code, 9 runs (136 to 169 atoms): 433 to 2,269 s each on 16 vCPUs (AMD EPYC, Intel Xeon).", "rev-vdW-DF2 single point on a slab in our DFT code, with a search for lower electronic states, 7 runs (136 to 169 atoms): 95 to 1,067 s each on 16 vCPUs (AMD EPYC, Intel Xeon).", "a search for a fragment's poses with the learned potential PET-MAD (133 atoms): 1,886 s on 16 vCPUs (AMD EPYC).", "a search for a fragment's poses among spectators with the learned potential PET-MAD (169 atoms): 3,381 s on 16 vCPUs (Intel Xeon).", "a search for spectators' places around a held fragment with the learned potential PET-MAD (169 atoms): 282 s on 16 vCPUs (Intel Xeon).", "r²SCAN+rVV10 single point on a slab in our DFT code, with a search for lower electronic states, 4 runs (136 to 169 atoms): 366 to 720 s each on 16 vCPUs (AMD EPYC, Intel Xeon).", "optB88-vdW single point on a slab in our DFT code, with a search for lower electronic states, 4 runs (136 to 169 atoms): 86 to 187 s each on 16 vCPUs (AMD EPYC, Intel Xeon).", "RPBE single point on a slab in our DFT code, with a search for lower electronic states, 4 runs (136 to 169 atoms): 78 to 168 s each on 16 vCPUs (AMD EPYC, Intel Xeon).", "rev-vdW-DF2 force constants of an adsorbate by finite differences in our DFT code, 6 runs (169 atoms): 1,200 to 2,013 s each on 16 vCPUs (AMD EPYC, Intel Xeon).", "rev-vdW-DF2 relaxation with a molecule's height held in our DFT code, with the learned potential PET-MAD choosing the steps, 2 runs (169 atoms): 1,026 to 1,669 s each on 16 vCPUs (AMD EPYC, Intel Xeon)."]}